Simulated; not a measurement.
{"formula": "CsCoNp2S4", "space_group": "Cmcm", "property": "band gap", "method": {"name": "HSE06, without phonons or spin–orbit coupling", "program": "dft", "known_error": "We have no test on such magnets, and in our tests on four magnetic dioxides of actinides HSE06 missed the measured gap by 0.3 eV on average."}, "notes": ["Whether the gap is direct is judged in the zone of the magnetic cell, which is twice as large as the crystal's primitive cell and folds its bands.", "HSE06 can open a false gap in a magnetic chalcogenide, pnictide or intermetallic compound of V, Cr, Fe, Co or Ni that is really a metal, or make a real gap far too wide: in one of our tests three times the measured one.", "HSE06 with spin–orbit coupling isn't set up here for magnets.", "Spin–orbit coupling, which is left out, splits a partly filled f shell, and may change this gap markedly.", "The remaining notes are on the crystal's structure and ground state.", "A partly filled 5f shell has several states in r²SCAN, and a calculation can end in one that is up to 0.1 eV per atom above the lowest, with another gap and another ranking of the magnetic orders. In our tests, r²SCAN's volumes for metals with moments on uranium, plutonium or americium ran from 6% too small to 15% too large.", "The ground state's moments on neptunium are the spins alone, without the orbital moments that spin–orbit coupling brings. The real moments on neptunium, and their order, may be quite different, and in many such metals they vanish.", "DFT can miss strong correlation in the 5f bands of neptunium, so the real states at the Fermi level may be quite different.", "Without a U, r²SCAN can turn an insulating sulfide or selenide with moments into a metal, as r²SCAN did GaV₄S₈ in our tests, though most such metals had no gap in HSE06 either.", "r²SCAN can give a metal moments that are too large, or that the real one lacks, and can choose the wrong order.", "r²SCAN puts the magnetic metals Cr, Fe and Co too low in energy beside many of their compounds, so this crystal's energy above the hull may be too high."], "values": {"band_gap_eV": 0.42, "gap_type": "direct", "least_direct_gap_eV": 0.42, "band_gap_with_spin_orbit_eV": null}, "structure": {"cell": {"a": 4.058, "b": 14.386, "c": 13.892}, "sites": [["Cs", "4c", 0, 0.1035, 0.25], ["Co", "4c", 0, 0.8345, 0.25], ["Np", "8f", 0, 0.366, 0.0565], ["S", "4a", 0, 0, 0], ["S", "4c", 0, 0.4123, 0.25], ["S", "8f", 0, 0.2559, 0.6108]], "relaxed_in": "r²SCAN", "starting_structure": "a calculated one from the Alexandria database"}, "ground_state": {"method": "r²SCAN", "program": "dft", "energy_above_hull_meV_per_atom": 52, "band_gap_eV": 0.0, "band_gap_with_spin_orbit_eV": 0.0, "magnetic_order": "antiferromagnetic"}, "run_times": {"this_property": ["HSE06 single point with band energies, 3 runs (32 atoms, 10 k-points, spin-polarised): from 49 min to 2.1 h (both of those: bands at 11 k-points) on 32 vCPUs (Intel Xeon), summing to 4.6 h.", "PBEsol+U single point, 2 runs (32 atoms, 4 k-points, spin-polarised): 86 s to 10 min each on 4 vCPUs (Intel Xeon).", "PBEsol+U search for the lowest filling of the orbitals (32 atoms, 4 k-points, spin-polarised, light settings): 11 min on 4 vCPUs (Intel Xeon).", "Together these used 149 vCPU-hours."]}}